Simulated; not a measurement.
{"fragment": "SiH4", "formula": "SiH4", "covered_by": "hfac*, 3 in the cell, or 1.9 a nm²", "abbreviations": {"hfac": "hexafluoroacetylacetonate, C5HO2F6"}, "face": "Ir(111)", "about": "Part of a network of reactions for the thermal atomic layer deposition of Ir on itself. The slab was cut from the crystal at rev-vdW-DF2's lattice (a = 3.859 Å), and is 11.1 Å thick, with its lowest 67% of atoms held. In rev-vdW-DF2's tests of this slab with Cl, CO and an adatom, a finer k-mesh than the energies' moved an energy of adsorption by up to 0.02 eV (1.0%), a wider cell (where the site was the same) by 0.05 eV (2.3%), and more held layers by 0.06 eV (2.9%), where the percentages are of those energies' mean size.", "method": "Plane-wave PAW DFT in our DFT code. rev-vdW-DF2 made the structures and vibrations, from starts that learned potentials proposed, and r²SCAN+rVV10, optB88-vdW and RPBE are single points on those structures. optB88-vdW is close kin to rev-vdW-DF2, so their agreement shows little. RPBE has no dispersion, so it binds large fragments too weakly, to the slab and to each other. A star marks what is adsorbed. Energies are electronic, with no zero-point energy unless they say so. PET-MAD ran with D3 dispersion. The slab is Ir150, with its lowest 100 atoms held, in a cell of 1.61 nm² by 30 Å, with a dipole correction. Its k-mesh is 2×2 shifted for structures and 3×3 shifted for energies, which are extrapolated from a Gaussian smearing of 0.2 eV. Each energy had a search for lower electronic states. rev-vdW-DF2's also tested for a magnet, and the other methods have spin only where it found one. In a bond or a structure the slab's atoms are marked (s) and the layer's (l), and z is from the slab's highest atom under the layer alone. Atoms count as bonded within 1.22 times the sum of their covalent radii plus 0.1 Å, and hollows of different stacking aren't told apart. Wavenumbers are with the slab held still, so by the reduced mass the stretch of a bond to one of its atoms is too low, by up to about half where that atom is much the lighter. The layer is held still too, so the stretch of a heavy atom's bond to one of its light atoms can be several times too low. The layer's copies are spectators, and whatever the equation names is added to them. Every structure has that same count, which stay whole on the slab but are arranged anew, and its energy is taken against the layer alone, as its own search arranged it, which needn't be the lowest way. What is added can squeeze the spectators into the rest of a small cell, which can cost more than on a wide face at this coverage. Only a metal atom that is added, bare or in a complex, may bond to spectators, and not if one of its ligands is their like. Any other bond to one counts as another species, and so as another step. Whether such a layer would form, or last at a process's temperature, isn't tested here.", "the_layer_alone_in_rev-vdW-DF2": {"copies_by_their_bonds": {"C to 1 Ir (×2); O to 1 Ir (×2)": 3}}, "known_errors": ["Against 9 binding energies of H, O and small molecules on Ru, Rh and Ir, derived from measurements, the mean absolute error was 0.33 eV (29% of the mean size) in rev-vdW-DF2, 0.49 (43%) in r²SCAN+rVV10, 0.33 (29%) in optB88-vdW and 0.29 (25%) in RPBE. In rev-vdW-DF2, all of them were too strong. RPBE's error is mostly that of NH₃ and two alkanes, which it binds too weakly or not at all. In rev-vdW-DF2, 7 differences between them of over 0.2 eV (0.61 on average) were 25% off, and 100% had the right sign. So rev-vdW-DF2 missed our pass mark (0.2 eV and 25%, with differences under 50% off and 85% right in sign). Trends between faces are barely tested. No measured case had a halogen, a precursor or a large ligand, or was on Mo or a compound.", "That check is of clean faces. Among spectators only two values were checked, water's binding among O on Ru and CO's barrier to burning among O on Rh (with 0.44 of a layer, against the measured 0.5), and the mean absolute error was 0.18 eV (20% of the mean size) in rev-vdW-DF2, 0.33 (37%) in r²SCAN+rVV10, 0.18 (21%) in optB88-vdW and 0.27 (30%) in RPBE. These are too few for a pass.", "A lower arrangement may exist. A fragment that is no step's reactant has seldom had such a start.", "Of 161 random states and tops on covered faces, a search twice as long from another seed found one lower by over 0.1 eV for 29 (18%), by 1.12 eV at most, and only a higher one for 25. It found one for 1 of the 2 that had none.", "In 14 random cases with no spin in the narrower cells, VASP's r²SCAN+rVV10 gave the saddles' heights over their two ends within 0.008 eV of this program's on average (1.0% of their mean size), and 0.04 eV at worst."], "search": "The learned potential PET-MAD relaxed 56 starts, and then 32 changes to the lowest. The starts brought the free molecule down onto the layer or into a hole in it, so a lower form may lie behind a barrier. Some were set aside, as it broke up (34 starts). Another learned potential relaxed the lowest again. DFT relaxed 4 of the proposed structures.", "reaction": "SiH4(g) → SiH4*", "its_energy_eV": {"covered": {"rev-vdW-DF2": -0.28, "r²SCAN+rVV10": -0.31, "optB88-vdW": -0.39, "RPBE": 0.18, "range": "0.57 eV, 197% of their mean size (0.11 eV without RPBE)", "signs": "differ, but only by RPBE's"}}, "in_rev-vdW-DF2": {"bonded": "it lies clear of the slab", "bonds_to_the_slab_Å": "none, and the nearest contact is 4.05 Å", "own_bonds_Å": {"Si1–H2": 1.49, "Si1–H3": 1.49, "Si1–H4": 1.49, "Si1–H5": 1.49}, "bader_charge_e": 0.03, "bader_charges_e": {"Si1": 2.62, "H2": -0.65, "H3": -0.65, "H4": -0.65, "H5": -0.64}, "work_function_eV": {"the_layer_alone": 6.14, "with_it": 6.16}, "wavenumbers_cm-1": "52 54 54 100 102 145 879 879 881 948 949 2169 2180 2180 2184", "to_the_nearest_spectators_Å": ["Si1–F(l) 3.49", "Si1–F(l) 3.49", "Si1–F(l) 3.50"], "structure_Å": "Si1 0.00 0.00 5.14; H2 1.34 0.41 5.65; H3 -1.03 0.97 5.61; H4 -0.33 -1.37 5.63; H5 0.03 -0.01 3.65; F(l) 0.88 3.26 4.26; F(l) -3.26 -0.87 4.26; F(l) 2.39 -2.40 4.26"}, "notes": ["On the clean face it relaxed to SiH* + 3 H*.", "Some of the clean face's values are from a cell of another width."], "doubts": ["Some of these results are doubtful; see the notes after them."], "notes_on_the_results": {"doubts": ["On PET-MAD 34 of 56 starts of SiH4* broke up, so it may split where it reaches the slab, as most of those starts put it in a ready hole in the layer. Its state is only the lowest that stayed whole."]}, "run_times": ["a search for a fragment's layers with the learned potential PET-MAD (234 atoms): 5,997 s on 16 vCPUs (AMD EPYC).", "anneals by molecular dynamics, and relaxations with a learned potential, and not DFT (192 atoms): 169 s on one shared H100.", "relaxations with a learned potential, and not DFT, 2 runs (192 to 197 atoms): 2 to 3 s each on one shared H100.", "rev-vdW-DF2 relaxation of a slab in our DFT code, 8 runs (192 to 197 atoms): 446 to 738 s each on 16 vCPUs (AMD EPYC, Intel Xeon).", "a run of our DFT code that needed more memory, 3 runs (192 to 197 atoms): 353 to 481 s each on 16 vCPUs (AMD EPYC, Intel Xeon).", "a run of our DFT code that needed more memory (192 atoms): 1,212 s on 32 vCPUs (AMD EPYC).", "rev-vdW-DF2 single point on a slab in our DFT code, with a search for lower electronic states (192 atoms): 1,584 s on 60 vCPUs (Intel Xeon).", "a search for a fragment's poses with the learned potential PET-MAD (155 atoms): 454 s on 16 vCPUs (AMD EPYC).", "a search for a fragment's poses among spectators with the learned potential PET-MAD (197 atoms): 896 s on 16 vCPUs (AMD EPYC).", "rev-vdW-DF2 single point on a slab in our DFT code, with a search for lower electronic states, 2 runs (192 to 197 atoms): 769 to 1,171 s each on 32 vCPUs (AMD EPYC).", "r²SCAN+rVV10 single point on a slab in our DFT code, with a search for lower electronic states, 2 runs (192 to 197 atoms): 996 to 1,039 s each on 16 vCPUs (AMD EPYC, Intel Xeon).", "optB88-vdW single point on a slab in our DFT code, with a search for lower electronic states, 2 runs (192 to 197 atoms): 357 to 359 s each on 16 vCPUs (AMD EPYC).", "RPBE single point on a slab in our DFT code, with a search for lower electronic states, 2 runs (192 to 197 atoms): 211 to 304 s each on 16 vCPUs (AMD EPYC).", "rev-vdW-DF2 single point on a slab in our DFT code, with a search for lower electronic states (192 atoms): 203 s on 16 vCPUs (AMD EPYC).", "rev-vdW-DF2 force constants of an adsorbate by finite differences in our DFT code (197 atoms): 2,333 s on 16 vCPUs (Intel Xeon)."]}